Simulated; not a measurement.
{"formula": "Li3NbS4", "space_group": "I-43m", "property": "spin–orbit splittings at the band edges", "method": {"name": "r²SCAN with spin–orbit coupling", "program": "our DFT code", "known_error": "In our tests on 11 semiconductors with no atom heavier than tellurium, r²SCAN's split-off energies were typically 5% under the measured ones (in Carrier and Wei, arXiv:cond-mat/0403409), while its gaps are usually too narrow, and its spin splittings have had only one test against measurement (Sakano et al., arXiv:1205.3005)."}, "notes": ["The bands, and so the gap, were made self-consistent with spin–orbit coupling, with no atom moved.", "Coordinates of k are in the reciprocal axes of the conventional cell.", "The remaining notes are on the crystal's structure and ground state.", "The gap in r²SCAN is typically 20 to 30% too narrow, by our tests."], "caution": "The crystal's structure or ground state is in some doubt; see the notes after the results.", "values": {"r²SCAN_gap_without_the_coupling_eV": 1.73, "r²SCAN_gap_with_the_coupling_eV": 1.7, "valence_top_at": "near k = (0.04, 0.04, 0.04)", "conduction_bottom_at": "Γ", "valence_spin_splitting_meV": 3, "conduction_spin_splitting_meV": 0}, "structure": {"cell": {"a": 10.321}, "sites": [["Li", "24g", 0.1305, 0.1305, 0.3694], ["Nb", "8c", 0.3594, 0.3594, 0.3594], ["S", "8c", 0.114, 0.114, 0.114], ["S", "24g", 0.1206, 0.1206, 0.6363]], "relaxed_in": "r²SCAN", "starting_structure": "a calculated one from the Materials Project"}, "ground_state": {"method": "r²SCAN", "program": "our DFT code", "energy_above_hull_meV_per_atom": 0, "magnetic_order": "none"}, "notes_on_the_results": {"notes": ["Without the coupling, neither edge is a threefold level that lies clear of the other bands, so no split-off energy is given.", "Spins at the valence edge: the band's two branches lie 2.7 meV apart. The edge lies 0.044 Å⁻¹ from Γ, where time reversal makes them meet, and 1.1 meV higher than the band there. At Γ the level is fourfold, or nearly, so no one linear coefficient describes it.", "Spins at the conduction edge: the band's two branches lie within 1 meV of each other. At Γ the level is fourfold, or nearly, so no one linear coefficient describes it.", "The remaining notes are on the crystal's structure and ground state.", "Only estimates put some other structures of this formula higher, so one may still be lower. They rest partly on a stored DFT result in ABINIT's r²SCAN, shifted by a fit to the scale of our DFT code's r²SCAN, and partly on a structure that a learned potential relaxed, and DFT didn't."]}, "run_times": {"this_property": ["Our DFT code, r²SCAN+SOC single point with band energies (32 atoms, 3×3×3 k-mesh, with a search for the band edges over many further k-points): 39 s on 16 vCPUs (AMD EPYC)."]}}